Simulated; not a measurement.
{"formula": "Pb2In3SbS8", "space_group": "R3m", "property": "Bader charges", "method": {"name": "r²SCAN+rVV10, with Bader's analysis of the density", "program": "our DFT code", "known_error": "In our tests on over 100 crystals, our DFT code's and VASP's mean charges of an element differed by 0.01 e in the median, and by about 0.3 e at most, in perchlorates, where our DFT code's match a calculation with all the electrons."}, "notes": ["Sites are numbered by element in the order of the structure's list, and are given only where an element's atoms differ by 0.05 e or more.", "A Bader charge is not an oxidation state: in a salt it's usually smaller, and in an alloy it also counts how the atoms share the space.", "Our own script averages the atoms' charges, and gives any maximum of the density on a bond between two like atoms of a non-metal or metalloid to those atoms.", "The values leave out spin–orbit coupling.", "The remaining notes are on the crystal's structure and ground state.", "Without spin–orbit coupling, a narrow gap in r²SCAN+rVV10 of a compound of Sb, Te, Hg or Tl can be too wide as well as too narrow."], "structure": {"cell": {"a": 7.628, "c": 22.421}, "sites": [["Pb", "3a", 0, 0, 0], ["Pb", "3a", 0, 0, 0.3574], ["In", "9b", 0.1643, 0.8357, 0.2035], ["Sb", "3a", 0, 0, 0.7537], ["S", "3a", 0, 0, 0.1435], ["S", "3a", 0, 0, 0.5908], ["S", "9b", 0.1631, 0.8369, 0.465], ["S", "9b", 0.1752, 0.8248, 0.939]], "relaxed_in": "r²SCAN+rVV10", "starting_structure": "a calculated one from the Alexandria database"}, "values": {"mean_charges_e": {"Pb": 1.05, "In": 1.45, "Sb": 1.19, "S": -0.96}, "charges_of_unlike_sites_e": {"S1": -0.94, "S2": -0.91, "S3": -0.95, "S4": -0.99}, "mean_basin_volumes_Å3": {"Pb": 30.1, "In": 15.2, "Sb": 31.3, "S": 29.9}}, "ground_state": {"method": "r²SCAN+rVV10", "program": "our DFT code", "energy_above_hull_meV_per_atom": 84, "magnetic_order": "none"}, "run_times": {"this_property": ["Our DFT code, r²SCAN+rVV10 single point with Bader charges (14 atoms, 100 k-points): 27 s on 4 vCPUs (AMD EPYC)."]}}